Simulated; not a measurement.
{"formula": "NbTeSe", "space_group": "R3m", "property": "band gap", "method": {"name": "HSE06, without phonons or spin–orbit coupling", "program": "dft", "known_error": "In our tests HSE06 left no gap in two magnets that are measured to have one of about 1 eV or more."}, "notes": ["The calculation keeps the crystal's symmetry, so it could miss a gap that needs orbitals or charges to order, or atoms to pair.", "Spin–orbit coupling, which is left out, can open a gap in a partly filled 4d or 5d shell.", "An atomic sphere holds only a third to three quarters of a 4d or 5d ion's spin.", "The remaining notes are on the crystal's structure and ground state.", "r²SCAN+rVV10 can give a metal moments that are too large, or that the real one lacks, and can choose the wrong order."], "caution": "The crystal's structure or ground state is in some doubt; see the notes after the results.", "structure": {"cell": {"a": 3.586, "c": 20.068}, "sites": [["Nb", "3a", 0, 0, 0], ["Te", "3a", 0, 0, 0.4283], ["Se", "3a", 0, 0, 0.2548]], "relaxed_in": "r²SCAN+rVV10", "starting_structure": "a calculated one, made by putting other elements into a structure from the Materials Project or the Crystallography Open Database and relaxing it with the learned potential PET-OMat"}, "values": {"band_gap_eV": 0.0, "sizes_of_the_largest_moments_within_atomic_spheres_μB": {"Nb": 0.6}}, "ground_state": {"method": "r²SCAN+rVV10", "program": "dft", "energy_above_hull_meV_per_atom": 16, "band_gap_eV": 0.0, "band_gap_with_spin_orbit_eV": 0.0, "magnetic_order": "ferromagnetic", "kind_of_order_is_decided_in_this_method": false}, "notes_on_the_results": {"notes": ["It isn't counted as a half-metal in HSE06: the minority spin has a gap of 0.71 eV, but the Fermi level lies at or beyond its upper edge.", "The remaining notes are on the crystal's structure and ground state.", "The magnetic order is undecided, since the lowest states are too close to rank with confidence."]}, "run_times": {"this_property": ["HSE06 single point with band energies, 2 runs (3 atoms, 256 k-points, bands at 3 k-points, spin-polarised): 72 to 88 s each on 16 vCPUs.", "PBEsol+U single point, 6 runs (3 atoms, 32 k-points, spin-polarised): 4 to 6 s each on 4 vCPUs, summing to 28 s.", "PBEsol+U search for the lowest filling of the orbitals (3 atoms, 32 k-points, spin-polarised, light settings): 4 s on 4 vCPUs (Intel Xeon 6975P-C).", "Together these used 45 vCPU-minutes."]}}